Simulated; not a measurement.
{"material": "amorphous SiO₂/largely crystalline HfO₂ with an oxide layer of 75% Th and 25% Sr", "family": "dipole layers between amorphous silica and largely crystalline hafnia", "design": {"dopant": "Sr", "codopant": "Th", "share": 75}, "added_cations_1e14_per_cm2": {"Sr": 1.81, "Th": 5.44}, "method": "Learned potentials made this structure. NEP89 quenched the two films, and PET-MAD relaxed them, and then, with every mass set to 25 u, melted the middle of the stack at 5000 K, held it at 3200 K for 4.5 ps, cooled it to 1400 K in 9 ps and then to 100 K, and relaxed it. r²SCAN at 500 eV (PAW, Γ point, dipole correction) then relaxed it for up to 12 steps, towards 0.12 eV/Å. Atoms tagged 0 stayed where the potentials put them, and those tagged 2 moved as one body. The undoped stacks' and crystalline oxides' values were calculated beforehand in the DFT code, with the same PAW files. A threshold shift is the vacuum step of a blank, which is the same stack with a layer of HfO₂, less this stack's.", "check_against_measurements": "This method missed its check: for six elements, differences between mean shifts were 0.32 V off, where 0.25 was allowed and predicting no change gives 0.44. That supports a large change's direction, and not its size. The other quantities are unchecked. Measured with Sr alone, in other stacks: the most negative of five caps of unknown dose (Kirsch et al., Applied Physics Letters, 2008), whose shifts were 0.25 to 0.6 V in size (Sivasubramani et al., VLSI Symposium 2007). No measured shift was compared for Th.", "limits": "There is no silicon channel, gate metal or fixed charge, and the layer was put at the interface by hand. The potentials have no explicit long-range electrostatics. PET-MAD's energies favour large dipoles more than r²SCAN's do, so it probably exaggerates differences between layers. The slab's free faces can set its gap. The melt's height is fixed by an assumed volume for each oxide, which the added thickness mostly repeats.", "note": "This is one small glass. Its step scatters from glass to glass by 0.6 to 1.2 V, depending on the layer, so only the mean of many is a prediction. A state's shares are as the DFT code divides it among the atoms, and another division would give other shares.", "zero_of_the_shifts": "The blank only adds HfO₂ to HfO₂, which should shift nothing, yet its vacuum step lies 0.26 ± 0.05 V from that of the stack with no layer, for an unknown cause. So the zero of these shifts is unsure by about that much, and those from the blank were mostly more negative than the measured ones.", "threshold_shift_of_all_cells_V": {"mean": -0.555, "standard_error": 0.072, "cells": 128, "mean_from_the_stack_with_no_layer": -0.291}, "r2SCAN": {"vacuum_step_hafnia_less_silica_eV": -1.978, "slab_gap_eV": 2.913, "highest_filled_state_shares": {"O": 0.94, "Si": 0.05, "Hf": 0.0, "Th": 0.01, "Sr": 0.01}, "lowest_empty_state_shares": {"O": 0.3, "Si": 0.0, "Hf": 0.16, "Th": 0.54, "Sr": 0.0}, "threshold_shift_V": 1.094, "largest_force_left_eV_per_angstrom": 0.066, "dopants": {"Sr": {"effective_coordination_number": 6.04, "oxygen_bond_angstrom": 2.563, "share_of_its_oxygens_on_Si": 0.62, "share_of_its_oxygens_on_Hf": 0.46}, "Th": {"effective_coordination_number": 5.6, "oxygen_bond_angstrom": 2.345, "share_of_its_oxygens_on_Si": 0.38, "share_of_its_oxygens_on_Hf": 0.66}}, "Si_O_Si_bridges": 41, "oxygens_on_one_Si": 14, "O_O_bonds": 0}, "structure_from_the_learned_potentials": {"cell_angstrom": [10.5, 10.5, 30.0], "elements": "O Si O O O O Si O O O Si O O Si O O Si Si Si O O Si O O O Si Si O Si O O O Si O O Si Si O O Si O Si O Si O O O O Si Si O O Si O O Si O O Si O O O O O O O Si O O O Si O O O Hf O O O O O Hf O O Hf O O Hf O O O Hf O O O Hf O O O Hf O Hf O O O O O O O O O O O Hf O O Hf Hf Hf O O Hf O O Hf Hf Hf Hf Hf Hf Hf O O O Hf Hf Hf O O O O O O Hf O O O O O O O Th Th Th Sr O Sr O O Th O O Th O O O Th", "tags": "0100100010110011011101001011001101001001100010000001001000010111011011111122122211121122122121122121112221121222221121222221212221111111211112121111111111111111111111", "positions_angstrom": [[7.891, 5.193, 6.575], [10.046, 1.547, 15.51], [6.822, 0.282, 8.305], [1.609, 0.13, 8.256], [2.385, 4.87, 9.829], [0.536, 1.276, 6.134], [8.693, 3.921, 7.24], [8.406, 7.182, 8.277], [3.64, 9.239, 12.217], [0.491, 7.145, 8.169], [8.829, 4.798, 10.326], [7.863, 1.858, 10.09], [2.058, 3.404, 5.626], [9.74, 7.282, 9.215], [9.77, 6.161, 10.364], [7.08, 8.842, 10.097], [4.563, 2.6, 8.514], [2.418, 8.443, 11.457], [6.431, 4.324, 14.0], [7.323, 5.19, 10.772], [5.439, 8.671, 8.008], [10.389, 10.011, 10.615], [3.94, 5.146, 5.487], [1.858, 6.798, 5.896], [4.089, 2.788, 10.016], [4.308, 0.776, 6.185], [5.889, 5.709, 11.332], [1.449, 9.612, 10.901], [6.03, 9.64, 9.159], [7.02, 7.79, 6.102], [1.768, 7.637, 12.697], [4.437, 1.242, 12.557], [7.302, 1.797, 8.571], [9.781, 8.741, 9.841], [4.41, 7.724, 5.741], [0.564, 7.515, 6.573], [7.019, 8.462, 11.672], [9.622, 7.086, 5.945], [4.414, 2.258, 5.437], [2.746, 3.44, 10.604], [9.599, 10.414, 11.928], [1.221, 1.483, 9.058], [6.127, 2.892, 8.612], [3.434, 6.524, 6.223], [5.538, 4.861, 12.69], [3.928, 3.719, 7.559], [5.436, 10.142, 5.828], [4.317, 1.161, 7.777], [8.194, 6.815, 6.696], [3.628, 3.622, 5.97], [8.135, 2.38, 7.287], [4.341, 8.486, 15.404], [0.884, 2.815, 6.555], [3.536, 6.479, 7.832], [10.321, 0.874, 9.664], [1.424, 10.497, 6.634], [8.848, 4.271, 8.8], [2.868, 0.084, 5.897], [5.616, 8.594, 6.392], [9.635, 3.882, 11.368], [0.703, 9.109, 6.315], [5.87, 7.266, 11.779], [2.754, 3.779, 12.155], [4.932, 10.295, 10.187], [10.112, 3.799, 6.466], [1.744, 2.166, 10.434], [3.406, 6.121, 9.438], [1.507, 2.741, 8.071], [4.817, 5.628, 10.102], [6.425, 10.067, 16.586], [4.777, 10.367, 11.828], [2.881, 7.439, 10.252], [9.647, 8.603, 19.511], [2.933, 6.203, 20.896], [10.024, 0.62, 23.034], [8.276, 10.004, 22.747], [2.716, 9.558, 16.998], [6.524, 9.682, 24.559], [8.275, 7.28, 22.555], [8.272, 2.03, 22.548], [8.185, 7.506, 20.429], [2.686, 4.473, 17.384], [0.887, 3.713, 19.727], [4.773, 8.534, 24.136], [10.017, 1.026, 20.872], [6.535, 0.744, 20.981], [1.273, 8.536, 24.14], [1.272, 4.757, 22.75], [8.172, 8.045, 12.633], [4.773, 10.004, 22.744], [8.273, 3.281, 24.134], [1.77, 4.242, 14.538], [8.274, 4.755, 22.747], [9.98, 6.244, 20.839], [4.711, 1.308, 20.22], [3.024, 1.989, 24.503], [3.028, 7.24, 24.512], [6.631, 5.95, 20.953], [6.523, 5.869, 23.038], [7.985, 0.909, 18.594], [9.949, 5.01, 19.128], [8.487, 1.403, 16.054], [4.771, 4.756, 22.748], [6.52, 7.241, 24.507], [6.522, 1.989, 24.501], [6.007, 2.684, 19.349], [4.827, 0.35, 18.51], [4.77, 7.281, 22.552], [8.107, 6.152, 18.868], [4.771, 2.03, 22.547], [10.02, 1.988, 24.506], [1.273, 10.005, 22.747], [3.023, 0.62, 23.032], [1.27, 7.283, 22.557], [1.211, 6.19, 18.826], [8.199, 1.733, 20.353], [8.275, 8.533, 24.138], [2.8, 4.703, 19.298], [3.022, 9.682, 24.56], [1.27, 2.033, 22.55], [4.772, 3.281, 24.133], [10.025, 9.68, 24.563], [10.021, 7.238, 24.516], [7.525, 6.17, 16.758], [10.023, 5.871, 23.041], [1.409, 1.812, 20.329], [1.272, 3.283, 24.136], [6.525, 0.618, 23.032], [3.022, 5.871, 23.04], [4.729, 8.989, 17.373], [3.885, 1.916, 16.491], [3.658, 8.218, 19.219], [6.465, 8.388, 20.069], [4.879, 7.158, 20.382], [2.109, 0.986, 16.837], [6.622, 4.568, 19.333], [6.522, 4.429, 24.561], [8.483, 7.894, 16.266], [5.993, 7.315, 17.292], [8.493, 3.678, 19.869], [3.3, 2.86, 19.953], [10.022, 4.428, 24.563], [1.2, 5.018, 16.235], [3.021, 4.429, 24.563], [4.761, 5.418, 19.273], [5.454, 3.328, 14.88], [6.83, 4.271, 17.39], [1.288, 0.837, 18.676], [6.913, 5.635, 14.894], [10.089, 1.861, 13.949], [3.363, 2.592, 14.07], [8.689, 1.926, 12.167], [8.784, 9.791, 17.312], [6.617, 8.277, 14.518], [9.808, 5.077, 17.118], [0.883, 5.366, 12.526], [0.114, 0.01, 16.039], [1.428, 6.886, 15.642], [1.339, 7.864, 20.158], [7.626, 3.415, 13.462], [6.216, 9.774, 12.402], [2.253, 8.767, 14.818], [2.386, 0.63, 14.735], [2.945, 0.528, 20.946], [0.647, 2.465, 16.33], [6.136, 1.894, 16.958]]}, "structure_after_r2SCAN": {"cell_angstrom": [10.5, 10.5, 30.0], "elements": "O Si O O O O Si O O O Si O O Si O O Si Si Si O O Si O O O Si Si O Si O O O Si O O Si Si O O Si O Si O Si O O O O Si Si O O Si O O Si O O Si O O O O O O O Si O O O Si O O O Hf O O O O O Hf O O Hf O O Hf O O O Hf O O O Hf O O O Hf O Hf O O O O O O O O O O O Hf O O Hf Hf Hf O O Hf O O Hf Hf Hf Hf Hf Hf Hf O O O Hf Hf Hf O O O O O O Hf O O O O O O O Th Th Th Sr O Sr O O Th O O Th O O O Th", "tags": "0100100010110011011101001011001101001001100010000001001000010111011011111122122211121122122121122121112221121222221121222221212221111111211112121111111111111111111111", "positions_angstrom": [[7.891, 5.193, 6.575], [9.859, 1.346, 15.476], [6.822, 0.282, 8.305], [1.609, 0.13, 8.256], [2.387, 4.861, 9.819], [0.536, 1.276, 6.134], [8.693, 3.921, 7.24], [8.406, 7.182, 8.277], [3.628, 9.131, 12.187], [0.491, 7.145, 8.169], [8.825, 4.795, 10.318], [7.871, 1.841, 10.07], [2.058, 3.404, 5.626], [9.74, 7.282, 9.215], [9.766, 6.156, 10.363], [7.075, 8.842, 10.11], [4.563, 2.6, 8.514], [2.403, 8.409, 11.381], [6.242, 4.121, 13.875], [7.325, 5.193, 10.75], [5.439, 8.671, 8.008], [10.416, 9.996, 10.596], [3.94, 5.146, 5.487], [1.858, 6.798, 5.896], [4.092, 2.794, 10.022], [4.308, 0.776, 6.185], [5.874, 5.672, 11.276], [1.49, 9.622, 10.831], [6.03, 9.64, 9.159], [7.02, 7.79, 6.102], [1.663, 7.595, 12.564], [4.305, 1.145, 12.538], [7.302, 1.797, 8.571], [9.783, 8.741, 9.832], [4.41, 7.724, 5.741], [0.564, 7.515, 6.573], [7.005, 8.438, 11.676], [9.622, 7.086, 5.945], [4.414, 2.258, 5.437], [2.745, 3.444, 10.606], [9.651, 10.344, 11.935], [1.221, 1.483, 9.058], [6.127, 2.892, 8.612], [3.434, 6.524, 6.223], [5.457, 4.766, 12.565], [3.928, 3.719, 7.559], [5.436, 10.142, 5.828], [4.317, 1.161, 7.777], [8.194, 6.815, 6.696], [3.628, 3.622, 5.97], [8.135, 2.38, 7.287], [4.078, 8.257, 15.292], [0.884, 2.815, 6.555], [3.536, 6.479, 7.832], [10.322, 0.878, 9.679], [1.424, 10.497, 6.634], [8.848, 4.271, 8.8], [2.868, 0.084, 5.897], [5.616, 8.594, 6.392], [9.595, 3.869, 11.378], [0.703, 9.109, 6.315], [5.866, 7.217, 11.781], [2.707, 3.778, 12.16], [4.913, 10.276, 10.179], [10.112, 3.799, 6.466], [1.75, 2.163, 10.432], [3.407, 6.1, 9.41], [1.507, 2.741, 8.071], [4.833, 5.622, 10.034], [6.189, 9.816, 16.461], [4.73, 10.294, 11.815], [2.895, 7.432, 10.192], [9.31, 8.315, 19.344], [2.573, 5.925, 20.735], [9.656, 0.352, 22.872], [7.908, 9.736, 22.585], [2.433, 9.29, 16.888], [6.156, 9.414, 24.397], [7.907, 7.012, 22.393], [7.904, 1.762, 22.386], [7.834, 7.236, 20.275], [2.408, 4.307, 17.213], [0.55, 3.424, 19.544], [4.405, 8.266, 23.974], [9.647, 0.76, 20.718], [6.174, 0.463, 20.827], [0.904, 8.268, 23.978], [0.904, 4.489, 22.588], [8.136, 8.021, 12.658], [4.405, 9.737, 22.583], [7.905, 3.013, 23.972], [1.445, 3.99, 14.463], [7.906, 4.487, 22.586], [9.633, 5.971, 20.691], [4.359, 1.029, 20.041], [2.656, 1.721, 24.341], [2.66, 6.972, 24.35], [6.282, 5.67, 20.802], [6.155, 5.601, 22.877], [7.663, 0.656, 18.441], [9.607, 4.732, 19.001], [8.283, 1.194, 15.957], [4.403, 4.489, 22.586], [6.152, 6.973, 24.345], [6.154, 1.721, 24.34], [5.7, 2.415, 19.238], [4.493, 0.064, 18.364], [4.401, 7.013, 22.39], [7.78, 5.875, 18.749], [4.403, 1.762, 22.386], [9.652, 1.72, 24.344], [0.905, 9.738, 22.585], [2.655, 0.352, 22.871], [0.902, 7.015, 22.395], [0.856, 5.918, 18.651], [7.824, 1.472, 20.196], [7.907, 8.265, 23.976], [2.458, 4.425, 19.12], [2.654, 9.414, 24.398], [0.902, 1.765, 22.388], [4.404, 3.013, 23.972], [9.657, 9.412, 24.401], [9.652, 6.97, 24.354], [7.343, 5.904, 16.636], [9.655, 5.603, 22.88], [1.049, 1.522, 20.159], [0.903, 3.016, 23.974], [6.157, 0.35, 22.87], [2.654, 5.604, 22.878], [4.49, 8.707, 17.22], [3.672, 1.71, 16.386], [3.314, 7.911, 19.075], [6.111, 8.103, 19.935], [4.535, 6.857, 20.224], [1.924, 0.736, 16.77], [6.288, 4.296, 19.168], [6.154, 4.162, 24.399], [8.254, 7.632, 16.154], [5.757, 7.054, 17.166], [8.162, 3.412, 19.735], [2.942, 2.556, 19.721], [9.654, 4.161, 24.402], [0.866, 4.808, 16.109], [2.653, 4.162, 24.401], [4.419, 5.118, 19.13], [5.214, 3.172, 14.739], [6.564, 3.99, 17.25], [0.957, 0.479, 18.563], [6.75, 5.41, 14.776], [9.992, 1.775, 13.956], [3.107, 2.413, 14.01], [8.703, 1.859, 12.117], [8.542, 9.547, 17.167], [6.341, 7.975, 14.413], [9.434, 4.861, 16.978], [0.784, 5.341, 12.528], [-0.111, -0.222, 15.91], [1.089, 6.629, 15.402], [1.018, 7.601, 19.981], [7.436, 3.184, 13.397], [6.167, 9.726, 12.408], [1.962, 8.593, 14.716], [2.156, 0.424, 14.69], [2.593, 0.255, 20.797], [0.428, 2.219, 16.38], [5.925, 1.655, 16.798]]}, "run_times": ["melt and quench of 2 cells with the learned potential PET-MAD, 64 runs (166 atoms): 2,112 to 5,669 s each on 4 vCPUs (AMD EPYC, Intel Xeon).", "r²SCAN relaxation, 128 runs (166 atoms): 172 to 1,540 s each on 16 vCPUs (AMD EPYC, Intel Xeon).", "HSE06 single point, 4 runs (166 atoms): 456 to 964 s each on 16 vCPUs (AMD EPYC, Intel Xeon)."]}